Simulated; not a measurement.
{"formula": "Ba4MgIr3O12", "space_group": "R-3m", "property": "electric field gradients and quadrupole couplings", "method": {"name": "r²SCAN", "program": "dft", "known_error": "These runs use the DFT code's usual PAW data, as the ground state did."}, "notes": ["The gradients are for atoms at rest. Vzz is the tensor's principal value of largest size. A coupling is the size of eQVzz/h, for the isotope's tabulated quadrupole moment Q (Stone, IAEA, INDC(NDS)-0833, 2021). A site's number counts its element's sites in the structure's order.", "Spin–orbit coupling is left out, which can move the gradients at and beside Ir. In our tests it moved some heavy elements' by next to nothing, and Bi's in Bi₂Se₃ by over half.", "The gradients are those of the magnetic state, whose order, uneven filling of the orbitals or slight distortion can give a site a gradient or an asymmetry that the structure's symmetry forbids. Where it makes a site's atoms differ, the largest is given. An NQR line leaves out the hyperfine field of that order, which would split it.", "The gradient at Ir depends on how its open d shell is filled, which spin–orbit coupling, left out here, can change. In our tests on four salts of Fe with nearly degenerate d orbitals, the splittings were mostly 1.6 to 3 times too large.", "The remaining notes are on the crystal's structure and ground state.", "Without a U, r²SCAN can turn an insulating oxide or halide with moments into a metal.", "The magnetic orders were compared without spin–orbit coupling, which is strong on Ir, and can change which is lowest.", "r²SCAN can give a metal moments that are too large, or that the real one lacks, and can choose the wrong order."], "caution": "Some of these results are doubtful; see the notes after them.", "structure": {"cell": {"a": 5.772, "c": 28.816}, "sites": [["Ba", "6c", 0, 0, 0.1242], ["Ba", "6c", 0, 0, 0.2905], ["Mg", "3a", 0, 0, 0], ["Ir", "3b", 0, 0, 0.5], ["Ir", "6c", 0, 0, 0.4111], ["O", "18h", 0.1569, 0.8431, 0.4559], ["O", "18h", 0.1617, 0.8383, 0.6257]], "relaxed_in": "r²SCAN", "starting_structure": "a guess, made by putting other elements into another crystal's structure, and relaxing or resizing it with learned potentials"}, "values": {"sites": {"Ba1": {"Vzz_1e21_V_per_m2": 4.96, "asymmetry": 0.0, "isotope": "137Ba", "quadrupole_coupling_size_MHz": 28.3, "highest_NQR_line_MHz": 14.2}, "Ba2": {"Vzz_1e21_V_per_m2": 2.54, "asymmetry": 0.0, "isotope": "137Ba", "quadrupole_coupling_size_MHz": 14.5, "highest_NQR_line_MHz": 7.24}, "Mg": {"Vzz_1e21_V_per_m2": 0.24, "asymmetry": 0.0, "isotope": "25Mg", "quadrupole_coupling_size_MHz": 1.16, "highest_NQR_line_MHz": 0.348}, "Ir1": {"Vzz_1e21_V_per_m2": 23.6, "asymmetry": 0.0, "Vzz_axis": "along c", "isotope": "191Ir", "quadrupole_coupling_size_MHz": 465, "highest_NQR_line_MHz": 233}, "Ir2": {"Vzz_1e21_V_per_m2": 5.2, "asymmetry": 0.0, "Vzz_axis": "along c", "isotope": "191Ir", "quadrupole_coupling_size_MHz": 103, "highest_NQR_line_MHz": 51.3}, "O1": {"Vzz_1e21_V_per_m2": -8.62, "asymmetry": 0.15, "isotope": "17O", "quadrupole_coupling_size_MHz": 5.34, "highest_NQR_line_MHz": 1.59}, "O2": {"Vzz_1e21_V_per_m2": 8.79, "asymmetry": 0.15, "isotope": "17O", "quadrupole_coupling_size_MHz": 5.44, "highest_NQR_line_MHz": 1.62}}}, "ground_state": {"method": "r²SCAN", "program": "dft", "energy_above_hull_meV_per_atom": 0, "magnetic_order": "antiferromagnetic"}, "notes_on_the_results": {"notes": ["By Löwdin's projections in the DFT code, Ir1's d orbitals hold 7.10 electrons, and dxy + dx²−y² − (dxz + dyz)/2 − dz² is +0.42, with z along the axis of Vzz; Ir2's d orbitals hold 6.84 electrons, and dxy + dx²−y² − (dxz + dyz)/2 − dz² is +0.07, with z along the axis of Vzz. These counts move charge from anions to cations, so they compare only between sites with like neighbours, and to about 0.03 electron. A positive imbalance makes Vzz more positive, but uneven p orbitals, which aren't counted, often outweigh it.", "The gradient at Ir1 and Ir2 is less sure than the known error says.", "At Ba1, Ba2, Mg, O1 and O2, a coarser mesh of k-points may change the gradient by up to a quarter, or by 0.04 × 10²¹ V/m² where it is small.", "The remaining notes are on the crystal's structure and ground state.", "The Ir ions lie on a symmetry axis and, by a rough count from the net moment, may have their d level partly filled. Uniform strains that split it led to no clearly lower state, but no run started from a Jahn–Teller distortion that alternates from ion to ion. So r²SCAN could have missed a gap that needs such a distortion, or an order of the orbitals or charges."]}, "run_times": {"this_property": ["r²SCAN single point with electric field gradients (20 atoms, 864 k-points, spin-polarised): 3.5 min on 16 vCPUs (Intel Xeon).", "r²SCAN single point with electric field gradients on a coarser k-mesh as a check (20 atoms, 392 k-points, spin-polarised): 2.0 min on 4 vCPUs (Intel Xeon).", "r²SCAN single point (20 atoms, 392 k-points, spin-polarised): 71 s on 16 vCPUs (AMD EPYC).", "Together these used 83 vCPU-minutes."]}}